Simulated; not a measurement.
{"formula": "K2TiCl6", "space_group": "Fm-3m", "property": "band gap", "method": {"name": "HSE06, without phonons or spin–orbit coupling, but for the values that name the coupling", "program": "dft", "known_error": "We have no test on such crystals, and in our tests on other compounds of early transition metals HSE06 was usually wider than the measured gap, mostly an edge of absorption, by 0.4 to 1.0 eV."}, "values": {"band_gap_eV": 3.39, "gap_type": "indirect, but nearly direct", "valence_top_at": "Γ", "conduction_bottom_at": "X", "least_direct_gap_eV": 3.4, "least_direct_gap_at": "Γ", "band_gap_with_spin_orbit_eV": 3.37}, "structure": {"cell": {"a": 9.684}, "sites": [["K", "8c", 0.25, 0.25, 0.25], ["Ti", "4a", 0, 0, 0], ["Cl", "24e", 0.2417, 0, 0]], "relaxed_in": "r²SCAN+rVV10", "starting_structure": "a measured one from the Crystallography Open Database"}, "ground_state": {"method": "r²SCAN+rVV10", "program": "dft", "energy_above_hull_meV_per_atom": 0, "band_gap_eV": 2.34, "magnetic_order": "none"}, "notes_on_the_results": {"notes": ["The gap with spin–orbit coupling is HSE06's, less the 0.02 eV that the coupling takes from the gap in r²SCAN on this structure."]}, "run_times": {"this_property": ["HSE06 single point (9 atoms, 4×4×4 k-mesh): 8 s on 16 vCPUs (AMD EPYC).", "r²SCAN single point, 2 runs (9 atoms): 5 s (4×4×4 k-mesh) and 8 s (6×6×6 k-mesh) on 4 vCPUs (AMD EPYC).", "r²SCAN single point with band energies, 3 runs (9 atoms, 4×4×4 k-mesh): from 6 s (bands at 5 k-points) to 7 s (bands at 20 k-points) on 4 vCPUs (AMD EPYC), summing to 19 s.", "r²SCAN+SOC single point with band energies (9 atoms, 4×4×4 k-mesh, with a search for the band edges over many further k-points): 11 s on 16 vCPUs (Intel Xeon).", "Together these used 7.2 vCPU-minutes.", "Of these, the runs added for a study of the band edges with spin–orbit coupling (methods run: r²SCAN, r²SCAN+SOC) used 5.1 vCPU-minutes.", "A calculation may also rest on runs that weren't added for it."]}}